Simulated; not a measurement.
{"formula": "RbCuSb2Se4·H2O", "space_group": "Pnma", "property": "electric field gradients and quadrupole couplings", "method": {"name": "r²SCAN", "program": "dft", "known_error": "In our tests on 74 crystals, 83 quadrupole couplings of various elements lay typically 10% from the measured ones, and within 25% four times in five, though small ones can be far off."}, "notes": ["The gradients are for atoms at rest. Vzz is the tensor's principal value of largest size. A coupling is the size of eQVzz/h, for the isotope's tabulated quadrupole moment Q (Stone, IAEA, INDC(NDS)-0833, 2021). A site's number counts its element's sites in the structure's order.", "Spin–orbit coupling is left out, which can move the gradients at and beside Sb. In our tests it moved some heavy elements' by next to nothing, and Bi's in Bi₂Se₃ by over half.", "Our tests had no ²H. Where water or a CH₃, NH₃ or NH₄ group turns, a measured coupling is an average, and can be far smaller.", "The remaining notes are on the crystal's structure and ground state.", "r²SCAN puts Cu's and Ag's filled d levels too high, so such a compound's gap is typically 0.6 to 1.1 eV too narrow, and can close."], "values": {"sites": {"Rb": {"Vzz_1e21_V_per_m2": -3.96, "asymmetry": 0.59, "isotope": "87Rb", "quadrupole_coupling_size_MHz": 12.8, "highest_NQR_line_MHz": 6.76}, "Cu": {"Vzz_1e21_V_per_m2": 2.46, "asymmetry": 0.34, "Vzz_axis": "at 56° to its shortest bond (to Se)", "isotope": "63Cu", "quadrupole_coupling_size_MHz": 13.1, "highest_NQR_line_MHz": 6.67}, "Sb1": {"Vzz_1e21_V_per_m2": -22.4, "asymmetry": 0.03, "isotope": "121Sb", "quadrupole_coupling_size_MHz": 295, "highest_NQR_line_MHz": 88.4}, "Sb2": {"Vzz_1e21_V_per_m2": -16.3, "asymmetry": 0.12, "isotope": "121Sb", "quadrupole_coupling_size_MHz": 214, "highest_NQR_line_MHz": 64.0}, "O": {"Vzz_1e21_V_per_m2": -15.5, "asymmetry": 0.72, "isotope": "17O", "quadrupole_coupling_size_MHz": 9.57, "highest_NQR_line_MHz": 2.65}, "H": {"Vzz_1e21_V_per_m2": 3.89, "asymmetry": 0.14, "isotope": "2H", "quadrupole_coupling_size_MHz": 0.269, "highest_NQR_line_MHz": 0.211}, "Se1": {"Vzz_1e21_V_per_m2": 23.0, "asymmetry": 0.18}, "Se2": {"Vzz_1e21_V_per_m2": -18.9, "asymmetry": 0.46}, "Se3": {"Vzz_1e21_V_per_m2": 24.4, "asymmetry": 0.37}, "Se4": {"Vzz_1e21_V_per_m2": -18.3, "asymmetry": 0.09}}}, "structure": {"cell": {"a": 11.113, "b": 4.08, "c": 21.543}, "sites": [["Rb", "4c", 0.1405, 0.25, 0.0805], ["Cu", "4c", 0.0964, 0.25, 0.2761], ["Sb", "4c", 0.1245, 0.25, 0.7625], ["Sb", "4c", 0.4628, 0.25, 0.9196], ["O", "4c", 0.0785, 0.25, 0.947], ["H", "8d", 0.1164, 0.0669, 0.9255], ["Se", "4c", 0.1426, 0.25, 0.5039], ["Se", "4c", 0.2922, 0.25, 0.3364], ["Se", "4c", 0.4011, 0.25, 0.7097], ["Se", "4c", 0.4281, 0.25, 0.1506]], "relaxed_in": "r²SCAN", "starting_structure": "a calculated one from the Materials Project"}, "ground_state": {"method": "r²SCAN", "program": "dft", "energy_above_hull_meV_per_atom": 12, "magnetic_order": "none"}, "notes_on_the_results": {"notes": ["By Löwdin's projections, Cu's d orbitals hold 9.82 electrons, and dxy + dx²−y² − (dxz + dyz)/2 − dz² is +0.02, with z along the axis of Vzz. These counts move charge from anions to cations, so they compare only between sites with like neighbours, and to about 0.03 electron. A positive imbalance makes Vzz more positive, but uneven p orbitals, which aren't counted, often outweigh it."]}, "run_times": {"this_property": ["r²SCAN single point with electric field gradients (44 atoms, 40 k-points): 28 s on 16 vCPUs (AMD EPYC).", "r²SCAN single point (44 atoms, 40 k-points): 1.9 min on 16 vCPUs (Intel Xeon).", "Together these used 38 vCPU-minutes."]}}